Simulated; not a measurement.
{"formula": "AsAtO5", "space_group": "Cc", "property": "electric field gradients and quadrupole couplings", "method": {"name": "r²SCAN", "program": "dft", "known_error": "In our tests on 74 crystals, 83 quadrupole couplings of various elements lay typically 10% from the measured ones, and within 25% four times in five, though small ones can be far off."}, "notes": ["The gradients are for atoms at rest. Vzz is the tensor's principal value of largest size. A coupling is the size of eQVzz/h, for the isotope's tabulated quadrupole moment Q (Stone, IAEA, INDC(NDS)-0833, 2021). A site's number counts its element's sites in the structure's order.", "Spin–orbit coupling is left out, which can move the gradients at and beside At. In our tests it moved some heavy elements' by next to nothing, and Bi's in Bi₂Se₃ by over half.", "We haven't compared a gradient at At with measurement, so the known error doesn't cover it.", "The remaining notes are on the crystal's structure and ground state.", "Nearly all the compounds of At from which the hull is built are copies of like elements' compounds, so a missing competing phase is likelier than usual.", "Spin–orbit coupling, left out unless a result names it, is strong in At. In our r²SCAN tests it raised four astatides' formation energies by 0.2 eV per At atom, lowered KAtF₄'s by as much, and narrowed the astatides' gaps by up to 0.9 eV.", "The gap in r²SCAN is typically 20 to 30% too narrow, by our tests.", "With spin–orbit coupling a gap in r²SCAN is usually too narrow, so it needn't be nearer the real one than the gap without."], "structure": {"cell": {"a": 8.119, "b": 7.506, "c": 8.101, "beta": 118.29}, "sites": [["As", "4a", 0, 0.1449, 0], ["At", "4a", 0.2454, 0.2505, 0.7455], ["O", "4a", 0.0303, 0.3377, 0.5362], ["O", "4a", 0.1139, 0.2795, 0.9217], ["O", "4a", 0.1581, 0.0244, 0.1841], ["O", "4a", 0.3428, 0.4773, 0.3172], ["O", "4a", 0.3892, 0.2187, 0.5801]], "relaxed_in": "r²SCAN", "starting_structure": "a guess, made by putting other elements into another crystal's structure, with its cell estimated from like compounds, by learned potentials and a fit to DFT's volumes"}, "values": {"sites": {"As": {"Vzz_1e21_V_per_m2": -1.81, "asymmetry": 0.24, "Vzz_axis": "at 33° to its shortest bond (to O)", "isotope": "75As", "quadrupole_coupling_size_MHz": 13.6, "highest_NQR_line_MHz": 6.87}, "At": {"Vzz_1e21_V_per_m2": -115, "asymmetry": 0.17}, "O1": {"Vzz_1e21_V_per_m2": 14.0, "asymmetry": 0.13, "isotope": "17O", "quadrupole_coupling_size_MHz": 8.65, "highest_NQR_line_MHz": 2.59}, "O2": {"Vzz_1e21_V_per_m2": 14.8, "asymmetry": 0.42, "isotope": "17O", "quadrupole_coupling_size_MHz": 9.13, "highest_NQR_line_MHz": 2.66}, "O3": {"Vzz_1e21_V_per_m2": 14.4, "asymmetry": 0.33, "isotope": "17O", "quadrupole_coupling_size_MHz": 8.93, "highest_NQR_line_MHz": 2.63}, "O4": {"Vzz_1e21_V_per_m2": 14.7, "asymmetry": 0.32, "isotope": "17O", "quadrupole_coupling_size_MHz": 9.08, "highest_NQR_line_MHz": 2.67}, "O5": {"Vzz_1e21_V_per_m2": 14.7, "asymmetry": 0.41, "isotope": "17O", "quadrupole_coupling_size_MHz": 9.08, "highest_NQR_line_MHz": 2.64}}}, "ground_state": {"method": "r²SCAN", "program": "dft", "energy_above_hull_meV_per_atom": 0, "magnetic_order": "none"}, "notes_on_the_results": {"notes": ["By Löwdin's projections, As's p orbital along the axis of Vzz holds 0.66 electrons, and the two across it 0.64 each on average. These counts move charge from anions to cations, so they compare only between sites with like neighbours, and to about 0.03 electron. In our tests an imbalance of under 0.2 electron followed the gradient poorly."]}, "run_times": {"this_property": ["r²SCAN single point with electric field gradients (14 atoms, 180 k-points): 48 s on 4 vCPUs (Intel Xeon).", "r²SCAN single point (14 atoms, 180 k-points): 71 s on 4 vCPUs (Intel Xeon).", "Together these used 7.9 vCPU-minutes."]}}